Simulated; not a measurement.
{"series": "Cr in the voids of amorphous W–N", "what_changes": "the share of N", "about": "These values are gathered from the members' own records, and the series may have further members that aren't given here. A pair of members is compared in the methods that have both. The methods disagree on it if two put it in opposite orders, each by more than any stated margin, and it's otherwise too close to tell if one is within that margin. Signs are counted likewise. A percentage is null where the mean size is within the margin. Agreement between methods doesn't show that they're right.", "quantities": [{"quantity": "the mean solution energy of an extra atom that was put into a void, against its element, in eV", "methods_and_checks": ["Plane-wave PAW DFT, on paths that a learned potential proposed, in cells of 100 to 120 atoms that learned potentials quenched. The other methods are single points on them, and PBEsol's and RPBE's are scaled to their own volumes. This missed its check. It rests on three loose measurements of Cu's activation energy, with a mark of 25% on average. The last probably includes the energy of solution, and our mean top over the element is 58% under it. We found no value that we could use for amorphous Ta–N, Ta–Si–N, Ti–Si–N, W–N or a carbide. In 32 scored cases in metallic glasses the same barrier was on average 53% off, and too low in all. So these single hops' barriers and rates shouldn't be taken for those of long-range diffusion. No solution energy was checked. Sites differ, so in nitrides and carbides a case's mean solution energy has a standard error of about 0.24 eV (34% of its typical size), and its mean barrier one of 0.23 eV (18%). In other hosts those are 0.16 eV (26%) and 0.18 eV (16%)."]}, {"quantity": "the mean barrier of the lowest single hop that was found from where it came to rest, in eV", "methods_and_checks": ["Plane-wave PAW DFT, on paths that a learned potential proposed, in cells of 100 to 120 atoms that learned potentials quenched. The other methods are single points on them, and PBEsol's and RPBE's are scaled to their own volumes. This missed its check. It rests on three loose measurements of Cu's activation energy, with a mark of 25% on average. The last probably includes the energy of solution, and our mean top over the element is 58% under it. We found no value that we could use for amorphous Ta–N, Ta–Si–N, Ti–Si–N, W–N or a carbide. In 32 scored cases in metallic glasses the same barrier was on average 53% off, and too low in all. So these single hops' barriers and rates shouldn't be taken for those of long-range diffusion. No solution energy was checked. Sites differ, so in nitrides and carbides a case's mean solution energy has a standard error of about 0.24 eV (34% of its typical size), and its mean barrier one of 0.23 eV (18%). In other hosts those are 0.16 eV (26%) and 0.18 eV (16%)."], "members": [{"member": "amorphous W₄N"}, {"member": "amorphous W₂N"}, {"member": "amorphous WN"}]}, {"quantity": "the mean energy at that hop's top, against the guest's element, in eV", "methods_and_checks": ["Plane-wave PAW DFT, on paths that a learned potential proposed, in cells of 100 to 120 atoms that learned potentials quenched. The other methods are single points on them, and PBEsol's and RPBE's are scaled to their own volumes. This missed its check. It rests on three loose measurements of Cu's activation energy, with a mark of 25% on average. The last probably includes the energy of solution, and our mean top over the element is 58% under it. We found no value that we could use for amorphous Ta–N, Ta–Si–N, Ti–Si–N, W–N or a carbide. In 32 scored cases in metallic glasses the same barrier was on average 53% off, and too low in all. So these single hops' barriers and rates shouldn't be taken for those of long-range diffusion. No solution energy was checked. Sites differ, so in nitrides and carbides a case's mean solution energy has a standard error of about 0.24 eV (34% of its typical size), and its mean barrier one of 0.23 eV (18%). In other hosts those are 0.16 eV (26%) and 0.18 eV (16%)."], "members": [{"member": "amorphous W₄N"}, {"member": "amorphous W₂N"}, {"member": "amorphous WN"}]}]}